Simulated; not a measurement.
{"formula": "SrMgP3O2N5", "space_group": "P2_1/c", "property": "dielectric response", "method": {"name": "r²SCAN perturbation theory, at 0 K", "program": "dft", "known_error": "In our tests against measurements, in r²SCAN, electronic permittivities of main-group and closed-shell compounds were typically 4% too high (65 crystals), and static ones under 20 were 4% off (85, mostly measured at room temperature)."}, "notes": ["The indices and the reflectance, at normal incidence, hold well below the gap and above the vibrations, and the polarisability is by Clausius and Mossotti's relation. A single permittivity is a mean over directions, and the single index and the reflectance follow from the mean electronic permittivity. The principal indices are listed lowest first, and the birefringence is their spread.", "Tensors have x along a and y in the plane of a and b, and a Born tensor is that of the atom at its site's listed position, with a row for each direction of the field. An element's sites are numbered in the structure's order.", "The listed frequencies are harmonic, at Γ and transverse, with each degenerate set given once. Stability away from Γ wasn't calculated.", "The remaining notes are on the crystal's structure and ground state.", "The gap in r²SCAN is typically 20 to 30% too narrow, by our tests."], "values": {"static_permittivity": 9.86, "electronic_permittivity": 3.56, "ionic_permittivity": 6.3, "refractive_index": 1.89, "principal_refractive_indices": [1.861, 1.882, 1.917], "birefringence": 0.056, "reflectance_below_the_gap": 0.094, "electronic_polarisability_Å3_per_formula_unit": 15.5, "static_permittivity_tensor": [[10.0, 0, -0.4], [0, 9.26, 0], [-0.4, 0, 10.3]], "electronic_permittivity_tensor": [[3.65, 0, 0.05], [0, 3.46, 0], [0.05, 0, 3.57]], "born_charges_e": [{"site": "Sr", "mean": 2.6, "tensor": [[2.56, 0.16, -0.06], [0.14, 2.76, -0.13], [-0.08, -0.19, 2.48]]}, {"site": "Mg", "mean": 2.12, "tensor": [[1.87, 0.04, -0.15], [0.02, 2.32, 0.02], [-0.12, -0.1, 2.18]]}, {"site": "P1", "mean": 3.71, "tensor": [[4.1, -0.37, 0.29], [0.04, 3.53, 0.58], [0.49, 0.56, 3.51]]}, {"site": "P2", "mean": 3.71, "tensor": [[4.01, 0.12, 0.81], [-0.22, 3.3, -0.11], [-0.05, -0.37, 3.83]]}, {"site": "P3", "mean": 3.76, "tensor": [[3.86, -0.25, -0.39], [0.38, 3.65, -0.37], [0.33, 0.37, 3.77]]}, {"site": "O1", "mean": -1.89, "tensor": [[-1.8, 0.15, 0.19], [0.3, -2.12, -0.45], [0.12, -0.39, -1.76]]}, {"site": "O2", "mean": -1.96, "tensor": [[-1.52, -0.03, -0.17], [-0.01, -2.7, 0.35], [0.01, 0.18, -1.67]]}, {"site": "N1", "mean": -2.41, "tensor": [[-3.23, 0.05, -0.83], [0.19, -1.48, 0.26], [-0.81, 0.25, -2.53]]}, {"site": "N2", "mean": -2.43, "tensor": [[-1.99, -0.04, -0.2], [-0.13, -1.97, 0.75], [0, 0.6, -3.34]]}, {"site": "N3", "mean": -2.42, "tensor": [[-2.77, 0.75, 0.56], [0.73, -2.46, -0.43], [0.54, -0.44, -2.03]]}, {"site": "N4", "mean": -2.4, "tensor": [[-1.96, 0.33, -0.42], [0.58, -2.39, 0.82], [-0.7, 0.86, -2.84]]}, {"site": "N5", "mean": -2.4, "tensor": [[-3.14, 0.81, 0.36], [0.67, -2.45, -0.03], [0.28, -0.07, -1.61]]}], "infrared_active_frequencies_cm-1": [92, 95, 99, 119, 124, 135, 149, 168, 186, 198, 204, 216, 221, 247, 263, 266, 277, 297, 303, 320, 328, 330, 335, 353, 359, 363, 371, 405, 410, 439, 442, 462, 471, 480, 500, 500, 531, 540, 542, 564, 567, 581, 611, 622, 643, 691, 712, 714, 730, 763, 785, 825, 830, 851, 870, 948, 950, 984, 991, 1012, 1031, 1046, 1054, 1147, 1163, 1171, 1179, 1189, 1198], "permittivity_that_each_adds": [0.28, 0.28, 0.03, 0.89, 0.81, 0.56, 0.0, 0.03, 0.07, 0.21, 0.03, 0.04, 0.05, 0.0, 0.03, 0.05, 0.08, 0.11, 0.03, 0.03, 0.08, 0.0, 0.02, 0.13, 0.0, 0.0, 0.01, 0.04, 0.07, 0.01, 0.04, 0.01, 0.17, 0.01, 0.14, 0.0, 0.23, 0.1, 0.21, 0.01, 0.02, 0.05, 0.03, 0.03, 0.01, 0.05, 0.04, 0.07, 0.01, 0.05, 0.03, 0.04, 0.03, 0.0, 0.02, 0.15, 0.02, 0.05, 0.02, 0.07, 0.22, 0.29, 0.01, 0.01, 0.01, 0.01, 0.0, 0.02, 0.0], "other_optical_frequencies_cm-1": [83, 86, 92, 98, 113, 116, 124, 143, 159, 162, 175, 187, 201, 214, 216, 240, 249, 251, 267, 276, 288, 289, 312, 328, 340, 355, 356, 362, 381, 394, 403, 409, 432, 436, 453, 458, 469, 478, 492, 520, 538, 543, 568, 570, 607, 615, 627, 628, 692, 696, 746, 762, 775, 808, 830, 831, 865, 875, 950, 957, 1004, 1006, 1016, 1032, 1040, 1080, 1081, 1140, 1170, 1171, 1174, 1192], "highest_polar_longitudinal_frequency_cm-1": 1234}, "structure": {"cell": {"a": 6.942, "b": 6.622, "c": 13.954, "beta": 118.42}, "sites": [["Sr", "4e", 0.0188, 0.2457, 0.3935], ["Mg", "4e", 0.4797, 0.0065, 0.115], ["P", "4e", 0.2242, 0.2406, 0.7102], ["P", "4e", 0.2408, 0.7245, 0.9116], ["P", "4e", 0.4366, 0.5172, 0.1195], ["O", "4e", 0.2125, 0.0917, 0.1298], ["O", "4e", 0.2788, 0.55, 0.4502], ["N", "4e", 0.0142, 0.6997, 0.7992], ["N", "4e", 0.2295, 0.5822, 0.0029], ["N", "4e", 0.3243, 0.0239, 0.6971], ["N", "4e", 0.3911, 0.2046, 0.3381], ["N", "4e", 0.4478, 0.6889, 0.8898]], "relaxed_in": "r²SCAN", "starting_structure": "a calculated one from the Materials Project"}, "ground_state": {"method": "r²SCAN", "program": "dft", "energy_above_hull_meV_per_atom": 0, "magnetic_order": "none"}, "notes_on_the_results": {"notes": ["Of the 6.30 that the ions add to the mean permittivity, 0.89 comes from the vibration at 119 cm⁻¹ (kinetic energy 65% Sr, 13% N and 12% P), 0.81 from that at 124 cm⁻¹ (68% Sr, 14% N and 14% P) and 0.56 from that at 135 cm⁻¹ (63% Sr and 12% N). The lowest vibration that adds 0.1 or more is at 92 cm⁻¹ (85% Sr), and adds 0.28. The polar vibrations' mean frequency, weighted by what each adds and taken over inverse squares, is 163 cm⁻¹.", "The lowest optical vibration's kinetic energy is 74% Sr, and the highest one's 81% N and 18% P.", "The structure's symmetry forbids piezoelectricity."]}, "run_times": {"this_property": ["r²SCAN DFPT Γ-point phonons, permittivity and Born charges with their ground state (48 atoms, 18 k-points, further k-points of its own for the field's response): 2.3 min on 16 vCPUs (AMD EPYC)."]}}